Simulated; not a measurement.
{"material": "amorphous Sc₂Zr₂O₇ on GaN", "family": "amorphous insulators on GaN and silicon carbide", "design": {"channel": "GaN", "host": "Sc", "guest": "Zr", "share": 0.5, "nitrogen": 0}, "what": "one periodic stack of amorphous Sc₂Zr₂O₇ and GaN(0001), with two interfaces", "formula": "Ga120Sc20Zr20H18N120O79", "method": "Quenched from the melt with the learned potential PET-MAD, and partly relaxed in r²SCAN with the channel's inner planes held. The barriers use this stack's line-up, HSE06 edges for the channel, and dielectric-dependent PBE0 edges for the vibrating glass. The channel is two mirrored halves, whose backs are capped with hydrogen and face each other across a gap.", "check_against_measurements": {"summary": "Barriers for holes were compared with 18 photoemission values from three groups, mostly of simple oxides on GaN. A change of insulator within one group's values was 0.63 eV off, against 1.03 eV for predicting no change, but among the metal oxides alone it was hardly better than predicting no change. Barriers for electrons failed the same check (1.6 eV off, no better than no change), and oxynitrides, the interface's own dipole and the other properties are unchecked.", "properties": {"barrier for holes": {"bar": "missed, with an error in a change of 0.63 eV, where 0.5 was allowed and predicting no change gives 1.03", "least_change_taken_as_resolved": "0.65 eV"}}, "failed": {"barrier for electrons": "an error in a change of 1.63 eV, against a bar of 0.50 and 1.60 for predicting no change"}}, "known_limit": "Against 12 measured cases on GaN and SiC, ten of this method's conduction edges were within about 0.8 eV, as often high as low. MgO's was about 3 eV too low, and that of an oxide of Al and Ti 1.5 eV too high. So a change in the barrier for electrons between insulators was no better than predicting none.", "caveats": ["By our own rule, a cell is partly crystallised if its cations' strongest Bragg peak is over half a perfect crystal's. Glassy ones have 0.15 to 0.4 of it, and some lie between.", "The hybrid's gaps of these glasses can miss those of real films by about 2 eV either way. Silica's is 9.9 eV against a measured 8.9 (Afanas'ev and Stesmans, 2000), and MgO's barriers on GaN are 2.3 eV for holes and 0.1 for electrons, against a measured 1.2 and 2.8 (Supardan and colleagues, 2019)."], "against_photoemission": "This very pair wasn't compared. In the check's ZrO₂ on GaN, the insulator's conduction edge over the channel's valence edge is 0.32 eV below one group's measured value, and the barrier for holes is 0.75 eV above one group's measured value. This design may miss by another amount.", "quench_ps": 13.8, "partly_crystallised": false, "strongest_bragg_peak_of_the_cations": 0.29, "barriers_ev": {"electrons": 1.503, "holes": 1.139}, "r2scan_gap_at_one_k_point_ev": 2.398, "largest_force_left_ev_angstrom": 0.074, "structure_from_learned_potential": {"lattice_angstrom": [[9.567, 5.524, 0.0], [-9.567, 5.524, 0.0], [0.0, 0.0, 47.001]], "sites_fractional": [["Ga", 0.0012, 0.5049, 0.597], ["Ga", 0.1645, 0.8353, 0.5949], ["Ga", 0.9996, 0.0047, 0.598], ["Ga", 0.1668, 0.3409, 0.5974], ["Ga", 0.3387, 0.6722, 0.596], ["Ga", 0.3294, 0.1677, 0.5968], ["Ga", 0.4965, 0.4981, 0.5955], ["Ga", 0.667, 0.8377, 0.5972], ["Ga", 0.5006, 0.003, 0.5968], ["Ga", 0.6647, 0.3335, 0.5971], ["Ga", 0.8308, 0.6687, 0.5963], ["Ga", 0.8309, 0.1673, 0.5983], ["N", 0.1678, 0.6695, 0.5828], ["N", 0.333, 0.0027, 0.583], ["N", 0.1637, 0.1707, 0.5836], ["N", 0.3333, 0.5023, 0.5824], ["N", 0.5036, 0.8394, 0.5828], ["N", 0.499, 0.3322, 0.5829], ["N", 0.664, 0.6682, 0.5832], ["N", 0.8342, 0.0031, 0.5837], ["N", 0.6669, 0.1695, 0.5834], ["N", 0.8318, 0.5013, 0.5838], ["N", 0.997, 0.8369, 0.5832], ["N", 0.9966, 0.3351, 0.5841], ["Ga", 0.1668, 0.6667, 0.5415], ["Ga", 0.3339, 0.0008, 0.5416], ["Ga", 0.166, 0.1671, 0.5421], ["Ga", 0.3331, 0.4999, 0.5414], ["Ga", 0.5008, 0.8343, 0.5416], ["Ga", 0.5, 0.3329, 0.5416], ["Ga", 0.6663, 0.6672, 0.5418], ["Ga", 0.8337, 0.0005, 0.5421], ["Ga", 0.667, 0.167, 0.542], ["Ga", 0.8331, 0.4999, 0.5419], ["Ga", 0.9994, 0.8342, 0.5416], ["Ga", 0.9993, 0.3331, 0.5423], ["N", 0.0, 0.5, 0.5281], ["N", 0.1667, 0.8333, 0.5281], ["N", 0.0, 0.0, 0.5281], ["N", 0.1667, 0.3333, 0.5281], ["N", 0.3333, 0.6667, 0.5281], ["N", 0.3333, 0.1667, 0.5281], ["N", 0.5, 0.5, 0.5281], ["N", 0.6667, 0.8333, 0.5281], ["N", 0.5, 0.0, 0.5281], ["N", 0.6667, 0.3333, 0.5281], ["N", 0.8333, 0.6667, 0.5281], ["N", 0.8333, 0.1667, 0.5281], ["Ga", 0.0, 0.5, 0.4864], ["Ga", 0.1667, 0.8333, 0.4864], ["Ga", 0.0, 0.0, 0.4864], ["Ga", 0.1667, 0.3333, 0.4864], ["Ga", 0.3333, 0.6667, 0.4864], ["Ga", 0.3333, 0.1667, 0.4864], ["Ga", 0.5, 0.5, 0.4864], ["Ga", 0.6667, 0.8333, 0.4864], ["Ga", 0.5, 0.0, 0.4864], ["Ga", 0.6667, 0.3333, 0.4864], ["Ga", 0.8333, 0.6667, 0.4864], ["Ga", 0.8333, 0.1667, 0.4864], ["N", 0.1667, 0.6667, 0.4728], ["N", 0.3333, 1.0, 0.4728], ["N", 0.1667, 0.1667, 0.4728], ["N", 0.3333, 0.5, 0.4728], ["N", 0.5, 0.8333, 0.4728], ["N", 0.5, 0.3333, 0.4728], ["N", 0.6667, 0.6667, 0.4728], ["N", 0.8333, 1.0, 0.4728], ["N", 0.6667, 0.1667, 0.4728], ["N", 0.8333, 0.5, 0.4728], ["N", 0.0, 0.8333, 0.4728], ["N", 1.0, 0.3333, 0.4728], ["Ga", 0.1667, 0.6667, 0.4312], ["Ga", 0.3333, 1.0, 0.4312], ["Ga", 0.1667, 0.1667, 0.4312], ["Ga", 0.3333, 0.5, 0.4312], ["Ga", 0.5, 0.8333, 0.4312], ["Ga", 0.5, 0.3333, 0.4312], ["Ga", 0.6667, 0.6667, 0.4312], ["Ga", 0.8333, 1.0, 0.4312], ["Ga", 0.6667, 0.1667, 0.4312], ["Ga", 0.8333, 0.5, 0.4312], ["Ga", 0.0, 0.8333, 0.4312], ["Ga", 1.0, 0.3333, 0.4312], ["N", 0.0, 0.5, 0.4176], ["N", 0.1667, 0.8333, 0.4176], ["N", 0.0, 0.0, 0.4176], ["N", 0.1667, 0.3333, 0.4176], ["N", 0.3333, 0.6667, 0.4176], ["N", 0.3333, 0.1667, 0.4176], ["N", 0.5, 0.5, 0.4176], ["N", 0.6667, 0.8333, 0.4176], ["N", 0.5, 0.0, 0.4176], ["N", 0.6667, 0.3333, 0.4176], ["N", 0.8333, 0.6667, 0.4176], ["N", 0.8333, 0.1667, 0.4176], ["Ga", 0.0, 0.5, 0.3759], ["Ga", 0.1667, 0.8333, 0.3759], ["Ga", 0.0, 0.0, 0.3759], ["Ga", 0.1667, 0.3333, 0.3759], ["Ga", 0.3333, 0.6667, 0.3759], ["Ga", 0.3333, 0.1667, 0.3759], ["Ga", 0.5, 0.5, 0.3759], ["Ga", 0.6667, 0.8333, 0.3759], ["Ga", 0.5, 0.0, 0.3759], ["Ga", 0.6667, 0.3333, 0.3759], ["Ga", 0.8333, 0.6667, 0.3759], ["Ga", 0.8333, 0.1667, 0.3759], ["N", 0.1667, 0.6667, 0.3623], ["N", 0.3333, 1.0, 0.3623], ["N", 0.1667, 0.1667, 0.3623], ["N", 0.3333, 0.5, 0.3623], ["N", 0.5, 0.8333, 0.3623], ["N", 0.5, 0.3333, 0.3623], ["N", 0.6667, 0.6667, 0.3623], ["N", 0.8333, 1.0, 0.3623], ["N", 0.6667, 0.1667, 0.3623], ["N", 0.8333, 0.5, 0.3623], ["N", 0.0, 0.8333, 0.3623], ["N", 1.0, 0.3333, 0.3623], ["H", 0.3333, 1.0, 0.3406], ["H", 0.1667, 0.1667, 0.3406], ["H", 0.3333, 0.5, 0.3406], ["H", 0.5, 0.8333, 0.3406], ["H", 0.6667, 0.6667, 0.3406], ["H", 0.6667, 0.1667, 0.3406], ["H", 0.8333, 0.5, 0.3406], ["H", 0.0, 0.8333, 0.3406], ["H", 1.0, 0.3333, 0.3406], ["Ga", 0.0001, 0.5016, 0.9998], ["Ga", 0.1666, 0.8365, 0.9983], ["Ga", 0.0036, 0.0031, 0.9986], ["Ga", 0.1691, 0.3335, 0.0001], ["Ga", 0.3353, 0.6702, 0.9997], ["Ga", 0.339, 0.1727, 0.9999], ["Ga", 0.5068, 0.5054, 0.9995], ["Ga", 0.6727, 0.8377, 0.0035], ["Ga", 0.5003, 0.9994, 0.0006], ["Ga", 0.6689, 0.3363, 0.0008], ["Ga", 0.8378, 0.6677, 0.0031], ["Ga", 0.8306, 0.1661, 0.9988], ["N", 0.1673, 0.6693, 0.0129], ["N", 0.3338, 0.0019, 0.0125], ["N", 0.171, 0.1697, 0.0137], ["N", 0.3371, 0.5033, 0.0124], ["N", 0.5013, 0.833, 0.0143], ["N", 0.5037, 0.3385, 0.014], ["N", 0.6702, 0.669, 0.0148], ["N", 0.8396, 0.0068, 0.0141], ["N", 0.6653, 0.1669, 0.0137], ["N", 0.836, 0.4998, 0.0148], ["N", 0.0042, 0.8378, 0.0138], ["N", 0.0001, 0.3334, 0.0124], ["Ga", 0.1666, 0.6672, 0.0548], ["Ga", 0.333, 0.0001, 0.0547], ["Ga", 0.1672, 0.1669, 0.055], ["Ga", 0.3341, 0.5005, 0.0547], ["Ga", 0.4996, 0.833, 0.0557], ["Ga", 0.5004, 0.334, 0.0553], ["Ga", 0.6666, 0.6662, 0.056], ["Ga", 0.8355, 0.0021, 0.0554], ["Ga", 0.6667, 0.1666, 0.0552], ["Ga", 0.8338, 0.4995, 0.0559], ["Ga", 0.0016, 0.835, 0.0552], ["Ga", 0.9998, 0.3331, 0.0546], ["N", 0.0, 0.5, 0.0689], ["N", 0.1667, 0.8333, 0.0689], ["N", 0.0, 0.0, 0.0689], ["N", 0.1667, 0.3333, 0.0689], ["N", 0.3333, 0.6667, 0.0689], ["N", 0.3333, 0.1667, 0.0689], ["N", 0.5, 0.5, 0.0689], ["N", 0.6667, 0.8333, 0.0689], ["N", 0.5, 0.0, 0.0689], ["N", 0.6667, 0.3333, 0.0689], ["N", 0.8333, 0.6667, 0.0689], ["N", 0.8333, 0.1667, 0.0689], ["Ga", 0.0, 0.5, 0.1105], ["Ga", 0.1667, 0.8333, 0.1105], ["Ga", 0.0, 0.0, 0.1105], ["Ga", 0.1667, 0.3333, 0.1105], ["Ga", 0.3333, 0.6667, 0.1105], ["Ga", 0.3333, 0.1667, 0.1105], ["Ga", 0.5, 0.5, 0.1105], ["Ga", 0.6667, 0.8333, 0.1105], ["Ga", 0.5, 0.0, 0.1105], ["Ga", 0.6667, 0.3333, 0.1105], ["Ga", 0.8333, 0.6667, 0.1105], ["Ga", 0.8333, 0.1667, 0.1105], ["N", 0.1667, 0.6667, 0.1241], ["N", 0.3333, 1.0, 0.1241], ["N", 0.1667, 0.1667, 0.1241], ["N", 0.3333, 0.5, 0.1241], ["N", 0.5, 0.8333, 0.1241], ["N", 0.5, 0.3333, 0.1241], ["N", 0.6667, 0.6667, 0.1241], ["N", 0.8333, 1.0, 0.1241], ["N", 0.6667, 0.1667, 0.1241], ["N", 0.8333, 0.5, 0.1241], ["N", 0.0, 0.8333, 0.1241], ["N", 1.0, 0.3333, 0.1241], ["Ga", 0.1667, 0.6667, 0.1658], ["Ga", 0.3333, 1.0, 0.1658], ["Ga", 0.1667, 0.1667, 0.1658], ["Ga", 0.3333, 0.5, 0.1658], ["Ga", 0.5, 0.8333, 0.1658], ["Ga", 0.5, 0.3333, 0.1658], ["Ga", 0.6667, 0.6667, 0.1658], ["Ga", 0.8333, 1.0, 0.1658], ["Ga", 0.6667, 0.1667, 0.1658], ["Ga", 0.8333, 0.5, 0.1658], ["Ga", 0.0, 0.8333, 0.1658], ["Ga", 1.0, 0.3333, 0.1658], ["N", 0.0, 0.5, 0.1794], ["N", 0.1667, 0.8333, 0.1794], ["N", 0.0, 0.0, 0.1794], ["N", 0.1667, 0.3333, 0.1794], ["N", 0.3333, 0.6667, 0.1794], ["N", 0.3333, 0.1667, 0.1794], ["N", 0.5, 0.5, 0.1794], ["N", 0.6667, 0.8333, 0.1794], ["N", 0.5, 0.0, 0.1794], ["N", 0.6667, 0.3333, 0.1794], ["N", 0.8333, 0.6667, 0.1794], ["N", 0.8333, 0.1667, 0.1794], ["Ga", 0.0, 0.5, 0.221], ["Ga", 0.1667, 0.8333, 0.221], ["Ga", 0.0, 0.0, 0.221], ["Ga", 0.1667, 0.3333, 0.221], ["Ga", 0.3333, 0.6667, 0.221], ["Ga", 0.3333, 0.1667, 0.221], ["Ga", 0.5, 0.5, 0.221], ["Ga", 0.6667, 0.8333, 0.221], ["Ga", 0.5, 0.0, 0.221], ["Ga", 0.6667, 0.3333, 0.221], ["Ga", 0.8333, 0.6667, 0.221], ["Ga", 0.8333, 0.1667, 0.221], ["N", 0.1667, 0.6667, 0.2346], ["N", 0.3333, 1.0, 0.2346], ["N", 0.1667, 0.1667, 0.2346], ["N", 0.3333, 0.5, 0.2346], ["N", 0.5, 0.8333, 0.2346], ["N", 0.5, 0.3333, 0.2346], ["N", 0.6667, 0.6667, 0.2346], ["N", 0.8333, 1.0, 0.2346], ["N", 0.6667, 0.1667, 0.2346], ["N", 0.8333, 0.5, 0.2346], ["N", 0.0, 0.8333, 0.2346], ["N", 1.0, 0.3333, 0.2346], ["H", 0.3333, 1.0, 0.2564], ["H", 0.1667, 0.1667, 0.2564], ["H", 0.3333, 0.5, 0.2564], ["H", 0.5, 0.8333, 0.2564], ["H", 0.6667, 0.6667, 0.2564], ["H", 0.6667, 0.1667, 0.2564], ["H", 0.8333, 0.5, 0.2564], ["H", 0.0, 0.8333, 0.2564], ["H", 1.0, 0.3333, 0.2564], ["Sc", 0.1195, 0.7479, 0.7143], ["O", 0.9508, 0.727, 0.7409], ["Zr", 0.8912, 0.5028, 0.7544], ["Zr", 0.8213, 0.0072, 0.6667], ["O", 0.4746, 0.4292, 0.7917], ["O", 0.8166, 0.8182, 0.6821], ["Sc", 0.0103, 0.34, 0.7128], ["Sc", 0.9362, 0.1829, 0.8866], ["Sc", 0.1571, 0.2099, 0.6594], ["O", 0.8842, 0.0576, 0.849], ["O", 0.9957, 0.3581, 0.9143], ["O", 0.4576, 0.1299, 0.6816], ["O", 0.4958, 0.0118, 0.6361], ["O", 0.1969, 0.467, 0.6929], ["O", 0.1234, 0.0683, 0.7441], ["O", 0.4769, 0.9537, 0.9059], ["Zr", 0.3637, 0.9835, 0.7735], ["O", 0.1574, 0.6586, 0.913], ["O", 0.5111, 0.6111, 0.6931], ["O", 0.8739, 0.5173, 0.9056], ["O", 0.1569, 0.8525, 0.634], ["O", 0.6643, 0.3297, 0.6378], ["O", 0.0097, 0.5247, 0.6365], ["O", 0.7903, 0.1549, 0.9597], ["O", 0.5764, 0.1808, 0.8435], ["O", 0.3495, 0.1521, 0.783], ["Zr", 0.7511, 0.3465, 0.829], ["O", 0.6365, 0.7437, 0.8055], ["Sc", 0.0104, 0.4871, 0.8806], ["O", 0.6807, 0.0236, 0.6875], ["O", 0.3187, 0.1796, 0.6356], ["Zr", 0.6287, 0.6557, 0.659], ["O", 0.7501, 0.1047, 0.9057], ["Zr", 0.6074, 0.135, 0.8829], ["O", 0.2641, 0.9149, 0.7374], ["Zr", 0.5193, 0.3528, 0.935], ["Sc", 0.9917, 0.6735, 0.936], ["O", 0.5054, 0.4867, 0.6348], ["Sc", 0.4805, 0.3166, 0.6598], ["O", 0.6219, 0.2712, 0.9104], ["Zr", 0.2175, 0.2394, 0.7685], ["O", 0.2178, 0.8461, 0.8018], ["O", 0.547, 0.5258, 0.9599], ["Sc", 0.775, 0.6609, 0.7153], ["O", 0.3124, 0.5137, 0.9057], ["Sc", 0.6001, 0.801, 0.7663], ["O", 0.9935, 0.1673, 0.6867], ["O", 0.8871, 0.7591, 0.9121], ["O", 0.4282, 0.6446, 0.7494], ["Sc", 0.9918, 0.8362, 0.6593], ["O", 0.4888, 0.9617, 0.9616], ["O", 0.1557, 0.3497, 0.7435], ["Sc", 0.9998, 0.2333, 0.827], ["Sc", 0.814, 0.3283, 0.936], ["Sc", 0.5174, 0.6316, 0.8883], ["O", 0.6825, 0.711, 0.8596], ["Sc", 0.93, 0.9045, 0.7584], ["O", 0.3537, 0.6805, 0.6342], ["Zr", 0.0256, 0.7408, 0.8165], ["O", 0.992, 0.4981, 0.9595], ["O", 0.9375, 0.8469, 0.7982], ["O", 0.1661, 0.8288, 0.958], ["O", 0.6235, 0.5477, 0.9071], ["O", 0.7074, 0.4824, 0.741], ["Sc", 0.6607, 0.1586, 0.6643], ["Zr", 0.7486, 0.1468, 0.7725], ["Zr", 0.3211, 0.9312, 0.6609], ["O", 0.7381, 0.7797, 0.7421], ["O", 0.9256, 0.5584, 0.795], ["Zr", 0.8219, 0.6367, 0.876], ["O", 0.8244, 0.296, 0.8655], ["Zr", 0.8398, 0.4925, 0.662], ["O", 0.8483, 0.6696, 0.964], ["O", 0.6941, 0.4935, 0.8398], ["O", 0.6748, 0.347, 0.9617], ["Zr", 0.3158, 0.1187, 0.7151], ["O", 0.4128, 0.4918, 0.8546], ["O", 0.2508, 0.7532, 0.6818], ["O", 0.0512, 0.5516, 0.7289], ["O", 0.1769, 0.3397, 0.96], ["O", 0.3177, 0.2716, 0.6872], ["O", 0.1689, 0.3641, 0.6363], ["O", 0.6823, 0.8354, 0.6366], ["O", 0.9661, 0.5873, 0.851], ["Zr", 0.6438, 0.9683, 0.9375], ["O", 0.3594, 0.282, 0.9081], ["Zr", 0.1757, 0.4959, 0.9368], ["O", 0.0938, 0.1722, 0.901], ["Sc", 0.8225, 0.8685, 0.8319], ["O", 0.8544, 0.2975, 0.7444], ["O", 0.3166, 0.669, 0.9596], ["Zr", 0.3513, 0.4956, 0.721], ["O", 0.3854, 0.3329, 0.738], ["O", 0.6963, 0.8499, 0.9643], ["O", 0.8015, 0.1382, 0.6371], ["O", 0.3594, 0.2061, 0.9608], ["O", 0.8583, 0.2574, 0.8069], ["Sc", 0.1752, 0.1696, 0.9392], ["Sc", 0.2586, 0.3443, 0.8811], ["O", 0.4869, 0.1578, 0.7393], ["Zr", 0.5391, 0.3293, 0.7638], ["O", 0.8301, 0.6693, 0.6359], ["Sc", 0.196, 0.562, 0.6567], ["O", 0.951, 0.67, 0.6861], ["O", 0.6705, 0.5051, 0.6801], ["O", 0.1732, 0.9569, 0.6869], ["O", 0.8391, 0.3412, 0.6839], ["O", 0.0016, 0.0145, 0.6388], ["O", 0.6722, 0.2933, 0.7871], ["O", 0.6182, 0.7949, 0.9141], ["O", 0.9476, 0.8055, 0.8509], ["O", 0.0285, 0.021, 0.9605], ["Sc", 0.3184, 0.8284, 0.9355], ["O", 0.0895, 0.3539, 0.8614], ["Zr", 0.557, 0.5524, 0.8244], ["Zr", 0.7185, 0.7064, 0.9393], ["O", 0.8203, 0.0142, 0.7717], ["O", 0.1412, 0.2265, 0.806], ["O", 0.5477, 0.9712, 0.7738]]}, "structure_after_r2scan": {"lattice_angstrom": [[9.567, 5.524, 0.0], [-9.567, 5.524, 0.0], [0.0, 0.0, 47.001]], "sites_fractional": [["Ga", 0.9984, 0.4999, 0.597], ["Ga", 0.1624, 0.8315, 0.5948], ["Ga", 0.998, 0.0004, 0.5984], ["Ga", 0.1649, 0.3368, 0.5969], ["Ga", 0.334, 0.6728, 0.5965], ["Ga", 0.3266, 0.1653, 0.5966], ["Ga", 0.4955, 0.4949, 0.5958], ["Ga", 0.6647, 0.8316, 0.5972], ["Ga", 0.4989, 0.9989, 0.5963], ["Ga", 0.6614, 0.3282, 0.597], ["Ga", 0.829, 0.6639, 0.5967], ["Ga", 0.8284, 0.1617, 0.5984], ["N", 0.1632, 0.6652, 0.5824], ["N", 0.3308, 0.9999, 0.5831], ["N", 0.1607, 0.167, 0.5834], ["N", 0.3324, 0.5031, 0.5834], ["N", 0.5017, 0.8347, 0.5828], ["N", 0.4969, 0.3291, 0.5828], ["N", 0.663, 0.6638, 0.5832], ["N", 0.8321, 0.9979, 0.5839], ["N", 0.6654, 0.1656, 0.5833], ["N", 0.8293, 0.4965, 0.5839], ["N", 0.9952, 0.8333, 0.5835], ["N", 0.9943, 0.3307, 0.584], ["Ga", 0.1662, 0.6661, 0.5414], ["Ga", 0.3336, 0.0005, 0.5417], ["Ga", 0.1654, 0.1665, 0.5419], ["Ga", 0.3332, 0.5006, 0.5418], ["Ga", 0.5006, 0.8336, 0.5416], ["Ga", 0.4999, 0.3326, 0.5416], ["Ga", 0.6663, 0.6666, 0.5418], ["Ga", 0.8335, 0.9999, 0.5423], ["Ga", 0.667, 0.1667, 0.5419], ["Ga", 0.8328, 0.4994, 0.542], ["Ga", 0.999, 0.8339, 0.5418], ["Ga", 0.9988, 0.3326, 0.5423], ["N", 0.0, 0.5, 0.5281], ["N", 0.1667, 0.8333, 0.5281], ["N", 0.0, 0.0, 0.5281], ["N", 0.1667, 0.3333, 0.5281], ["N", 0.3333, 0.6667, 0.5281], ["N", 0.3333, 0.1667, 0.5281], ["N", 0.5, 0.5, 0.5281], ["N", 0.6667, 0.8333, 0.5281], ["N", 0.5, 0.0, 0.5281], ["N", 0.6667, 0.3333, 0.5281], ["N", 0.8333, 0.6667, 0.5281], ["N", 0.8333, 0.1667, 0.5281], ["Ga", 0.0, 0.5, 0.4864], ["Ga", 0.1667, 0.8333, 0.4864], ["Ga", 0.0, 0.0, 0.4864], ["Ga", 0.1667, 0.3333, 0.4864], ["Ga", 0.3333, 0.6667, 0.4864], ["Ga", 0.3333, 0.1667, 0.4864], ["Ga", 0.5, 0.5, 0.4864], ["Ga", 0.6667, 0.8333, 0.4864], ["Ga", 0.5, 0.0, 0.4864], ["Ga", 0.6667, 0.3333, 0.4864], ["Ga", 0.8333, 0.6667, 0.4864], ["Ga", 0.8333, 0.1667, 0.4864], ["N", 0.1667, 0.6667, 0.4728], ["N", 0.3333, 1.0, 0.4728], ["N", 0.1667, 0.1667, 0.4728], ["N", 0.3333, 0.5, 0.4728], ["N", 0.5, 0.8333, 0.4728], ["N", 0.5, 0.3333, 0.4728], ["N", 0.6667, 0.6667, 0.4728], ["N", 0.8333, 1.0, 0.4728], ["N", 0.6667, 0.1667, 0.4728], ["N", 0.8333, 0.5, 0.4728], ["N", 0.0, 0.8333, 0.4728], ["N", 1.0, 0.3333, 0.4728], ["Ga", 0.1667, 0.6667, 0.4312], ["Ga", 0.3333, 1.0, 0.4312], ["Ga", 0.1667, 0.1667, 0.4312], ["Ga", 0.3333, 0.5, 0.4312], ["Ga", 0.5, 0.8333, 0.4312], ["Ga", 0.5, 0.3333, 0.4312], ["Ga", 0.6667, 0.6667, 0.4312], ["Ga", 0.8333, 1.0, 0.4312], ["Ga", 0.6667, 0.1667, 0.4312], ["Ga", 0.8333, 0.5, 0.4312], ["Ga", 0.0, 0.8333, 0.4312], ["Ga", 1.0, 0.3333, 0.4312], ["N", 0.0, 0.5, 0.4176], ["N", 0.1667, 0.8333, 0.4176], ["N", 0.0, 0.0, 0.4176], ["N", 0.1667, 0.3333, 0.4176], ["N", 0.3333, 0.6667, 0.4176], ["N", 0.3333, 0.1667, 0.4176], ["N", 0.5, 0.5, 0.4176], ["N", 0.6667, 0.8333, 0.4176], ["N", 0.5, 0.0, 0.4176], ["N", 0.6667, 0.3333, 0.4176], ["N", 0.8333, 0.6667, 0.4176], ["N", 0.8333, 0.1667, 0.4176], ["Ga", 0.0, 0.5, 0.3759], ["Ga", 0.1667, 0.8333, 0.3759], ["Ga", 0.0, 0.0, 0.3759], ["Ga", 0.1667, 0.3333, 0.3759], ["Ga", 0.3333, 0.6667, 0.3759], ["Ga", 0.3333, 0.1667, 0.3759], ["Ga", 0.5, 0.5, 0.3759], ["Ga", 0.6667, 0.8333, 0.3759], ["Ga", 0.5, 0.0, 0.3759], ["Ga", 0.6667, 0.3333, 0.3759], ["Ga", 0.8333, 0.6667, 0.3759], ["Ga", 0.8333, 0.1667, 0.3759], ["N", 0.1667, 0.6667, 0.3623], ["N", 0.3333, 1.0, 0.3623], ["N", 0.1667, 0.1667, 0.3623], ["N", 0.3333, 0.5, 0.3623], ["N", 0.5, 0.8333, 0.3623], ["N", 0.5, 0.3333, 0.3623], ["N", 0.6667, 0.6667, 0.3623], ["N", 0.8333, 1.0, 0.3623], ["N", 0.6667, 0.1667, 0.3623], ["N", 0.8333, 0.5, 0.3623], ["N", 0.0, 0.8333, 0.3623], ["N", 1.0, 0.3333, 0.3623], ["H", 0.3333, 1.0, 0.3406], ["H", 0.1667, 0.1667, 0.3406], ["H", 0.3333, 0.5, 0.3406], ["H", 0.5, 0.8333, 0.3406], ["H", 0.6667, 0.6667, 0.3406], ["H", 0.6667, 0.1667, 0.3406], ["H", 0.8333, 0.5, 0.3406], ["H", 0.0, 0.8333, 0.3406], ["H", 1.0, 0.3333, 0.3406], ["Ga", 0.0003, 0.5002, 0.9997], ["Ga", 0.1671, 0.8353, 0.9982], ["Ga", 0.0042, 0.0021, 0.9988], ["Ga", 0.1696, 0.3324, 0.0002], ["Ga", 0.3356, 0.6688, 0.9996], ["Ga", 0.3397, 0.1719, 0.0001], ["Ga", 0.5074, 0.5039, 0.9994], ["Ga", 0.6733, 0.8366, 0.0033], ["Ga", 0.5006, 0.9978, 0.0003], ["Ga", 0.6696, 0.3353, 0.0006], ["Ga", 0.8384, 0.6668, 0.003], ["Ga", 0.8306, 0.1646, 0.9987], ["N", 0.1678, 0.6682, 0.0129], ["N", 0.3345, 0.0008, 0.0125], ["N", 0.1718, 0.1691, 0.0139], ["N", 0.3379, 0.5023, 0.0125], ["N", 0.5019, 0.8319, 0.0142], ["N", 0.5048, 0.3379, 0.0141], ["N", 0.6708, 0.6681, 0.0147], ["N", 0.8399, 0.0057, 0.0141], ["N", 0.6655, 0.1656, 0.0136], ["N", 0.8366, 0.4989, 0.0147], ["N", 0.0049, 0.8367, 0.0139], ["N", 0.0004, 0.3322, 0.0124], ["Ga", 0.1665, 0.6671, 0.0547], ["Ga", 0.333, 0.9999, 0.0546], ["Ga", 0.1672, 0.1668, 0.055], ["Ga", 0.3342, 0.5004, 0.0546], ["Ga", 0.4996, 0.8329, 0.0555], ["Ga", 0.5006, 0.334, 0.0552], ["Ga", 0.6667, 0.6662, 0.0559], ["Ga", 0.8355, 0.002, 0.0553], ["Ga", 0.6666, 0.1664, 0.055], ["Ga", 0.8338, 0.4994, 0.0557], ["Ga", 0.0016, 0.8348, 0.0551], ["Ga", 0.9997, 0.3329, 0.0546], ["N", 0.0, 0.5, 0.0689], ["N", 0.1667, 0.8333, 0.0689], ["N", 0.0, 0.0, 0.0689], ["N", 0.1667, 0.3333, 0.0689], ["N", 0.3333, 0.6667, 0.0689], ["N", 0.3333, 0.1667, 0.0689], ["N", 0.5, 0.5, 0.0689], ["N", 0.6667, 0.8333, 0.0689], ["N", 0.5, 0.0, 0.0689], ["N", 0.6667, 0.3333, 0.0689], ["N", 0.8333, 0.6667, 0.0689], ["N", 0.8333, 0.1667, 0.0689], ["Ga", 0.0, 0.5, 0.1105], ["Ga", 0.1667, 0.8333, 0.1105], ["Ga", 0.0, 0.0, 0.1105], ["Ga", 0.1667, 0.3333, 0.1105], ["Ga", 0.3333, 0.6667, 0.1105], ["Ga", 0.3333, 0.1667, 0.1105], ["Ga", 0.5, 0.5, 0.1105], ["Ga", 0.6667, 0.8333, 0.1105], ["Ga", 0.5, 0.0, 0.1105], ["Ga", 0.6667, 0.3333, 0.1105], ["Ga", 0.8333, 0.6667, 0.1105], ["Ga", 0.8333, 0.1667, 0.1105], ["N", 0.1667, 0.6667, 0.1241], ["N", 0.3333, 1.0, 0.1241], ["N", 0.1667, 0.1667, 0.1241], ["N", 0.3333, 0.5, 0.1241], ["N", 0.5, 0.8333, 0.1241], ["N", 0.5, 0.3333, 0.1241], ["N", 0.6667, 0.6667, 0.1241], ["N", 0.8333, 1.0, 0.1241], ["N", 0.6667, 0.1667, 0.1241], ["N", 0.8333, 0.5, 0.1241], ["N", 0.0, 0.8333, 0.1241], ["N", 1.0, 0.3333, 0.1241], ["Ga", 0.1667, 0.6667, 0.1658], ["Ga", 0.3333, 1.0, 0.1658], ["Ga", 0.1667, 0.1667, 0.1658], ["Ga", 0.3333, 0.5, 0.1658], ["Ga", 0.5, 0.8333, 0.1658], ["Ga", 0.5, 0.3333, 0.1658], ["Ga", 0.6667, 0.6667, 0.1658], ["Ga", 0.8333, 1.0, 0.1658], ["Ga", 0.6667, 0.1667, 0.1658], ["Ga", 0.8333, 0.5, 0.1658], ["Ga", 0.0, 0.8333, 0.1658], ["Ga", 1.0, 0.3333, 0.1658], ["N", 0.0, 0.5, 0.1794], ["N", 0.1667, 0.8333, 0.1794], ["N", 0.0, 0.0, 0.1794], ["N", 0.1667, 0.3333, 0.1794], ["N", 0.3333, 0.6667, 0.1794], ["N", 0.3333, 0.1667, 0.1794], ["N", 0.5, 0.5, 0.1794], ["N", 0.6667, 0.8333, 0.1794], ["N", 0.5, 0.0, 0.1794], ["N", 0.6667, 0.3333, 0.1794], ["N", 0.8333, 0.6667, 0.1794], ["N", 0.8333, 0.1667, 0.1794], ["Ga", 0.0, 0.5, 0.221], ["Ga", 0.1667, 0.8333, 0.221], ["Ga", 0.0, 0.0, 0.221], ["Ga", 0.1667, 0.3333, 0.221], ["Ga", 0.3333, 0.6667, 0.221], ["Ga", 0.3333, 0.1667, 0.221], ["Ga", 0.5, 0.5, 0.221], ["Ga", 0.6667, 0.8333, 0.221], ["Ga", 0.5, 0.0, 0.221], ["Ga", 0.6667, 0.3333, 0.221], ["Ga", 0.8333, 0.6667, 0.221], ["Ga", 0.8333, 0.1667, 0.221], ["N", 0.1667, 0.6667, 0.2346], ["N", 0.3333, 1.0, 0.2346], ["N", 0.1667, 0.1667, 0.2346], ["N", 0.3333, 0.5, 0.2346], ["N", 0.5, 0.8333, 0.2346], ["N", 0.5, 0.3333, 0.2346], ["N", 0.6667, 0.6667, 0.2346], ["N", 0.8333, 1.0, 0.2346], ["N", 0.6667, 0.1667, 0.2346], ["N", 0.8333, 0.5, 0.2346], ["N", 0.0, 0.8333, 0.2346], ["N", 1.0, 0.3333, 0.2346], ["H", 0.3333, 1.0, 0.2564], ["H", 0.1667, 0.1667, 0.2564], ["H", 0.3333, 0.5, 0.2564], ["H", 0.5, 0.8333, 0.2564], ["H", 0.6667, 0.6667, 0.2564], ["H", 0.6667, 0.1667, 0.2564], ["H", 0.8333, 0.5, 0.2564], ["H", 0.0, 0.8333, 0.2564], ["H", 1.0, 0.3333, 0.2564], ["Sc", 0.1063, 0.7193, 0.7153], ["O", 0.9399, 0.7006, 0.7423], ["Zr", 0.8743, 0.4681, 0.7557], ["Zr", 0.8146, 0.9894, 0.6661], ["O", 0.4946, 0.4191, 0.7934], ["O", 0.8111, 0.8025, 0.6824], ["Sc", 0.9955, 0.3149, 0.7126], ["Sc", 0.9363, 0.1737, 0.8861], ["Sc", 0.1523, 0.2053, 0.6604], ["O", 0.8879, 0.0493, 0.849], ["O", 0.9955, 0.3507, 0.9143], ["O", 0.4451, 0.0978, 0.6799], ["O", 0.4934, 0.9968, 0.6352], ["O", 0.1819, 0.4328, 0.6916], ["O", 0.106, 0.0355, 0.7424], ["O", 0.4779, 0.9498, 0.906], ["Zr", 0.3533, 0.9622, 0.7737], ["O", 0.1579, 0.6526, 0.9132], ["O", 0.4895, 0.5893, 0.6916], ["O", 0.8751, 0.5102, 0.906], ["O", 0.1541, 0.8376, 0.6341], ["O", 0.6549, 0.3148, 0.6376], ["O", 0.002, 0.5084, 0.6368], ["O", 0.7892, 0.1502, 0.9597], ["O", 0.5782, 0.1732, 0.8427], ["O", 0.34, 0.1336, 0.7821], ["Zr", 0.7532, 0.3383, 0.828], ["O", 0.631, 0.732, 0.8064], ["Sc", 0.0105, 0.478, 0.8805], ["O", 0.6692, 0.0011, 0.6862], ["O", 0.3106, 0.1842, 0.6349], ["Zr", 0.6246, 0.642, 0.6603], ["O", 0.7504, 0.0985, 0.9053], ["Zr", 0.6083, 0.1297, 0.8823], ["O", 0.253, 0.8865, 0.7381], ["Zr", 0.5205, 0.3478, 0.9348], ["Sc", 0.9914, 0.6684, 0.9361], ["O", 0.5022, 0.4789, 0.6349], ["Sc", 0.4716, 0.3011, 0.6598], ["O", 0.622, 0.2648, 0.9102], ["Zr", 0.1993, 0.2079, 0.7654], ["O", 0.2095, 0.8271, 0.8022], ["O", 0.5479, 0.5218, 0.9601], ["Sc", 0.7693, 0.6348, 0.7159], ["O", 0.3107, 0.5054, 0.9056], ["Sc", 0.5913, 0.7802, 0.7666], ["O", 0.9827, 0.1471, 0.6867], ["O", 0.8862, 0.7522, 0.9123], ["O", 0.4155, 0.6285, 0.7497], ["Sc", 0.9898, 0.8208, 0.6601], ["O", 0.4883, 0.9564, 0.9616], ["O", 0.1414, 0.3265, 0.7427], ["Sc", 0.0019, 0.2226, 0.8263], ["Sc", 0.8141, 0.3237, 0.9355], ["Sc", 0.516, 0.624, 0.8884], ["O", 0.6825, 0.7027, 0.8602], ["Sc", 0.9162, 0.8742, 0.7582], ["O", 0.3254, 0.702, 0.6347], ["Zr", 0.0171, 0.7218, 0.8166], ["O", 0.9919, 0.4931, 0.9595], ["O", 0.925, 0.8226, 0.7983], ["O", 0.1662, 0.8239, 0.9581], ["O", 0.6235, 0.5413, 0.9075], ["O", 0.699, 0.4544, 0.7399], ["Sc", 0.6509, 0.1391, 0.6636], ["Zr", 0.7383, 0.1211, 0.7734], ["Zr", 0.3164, 0.8795, 0.6592], ["O", 0.7236, 0.7481, 0.7424], ["O", 0.9142, 0.5322, 0.7965], ["Zr", 0.8212, 0.6276, 0.8764], ["O", 0.8248, 0.2904, 0.8653], ["Zr", 0.8305, 0.4748, 0.6617], ["O", 0.8485, 0.6657, 0.9641], ["O", 0.6972, 0.4838, 0.8417], ["O", 0.6763, 0.3443, 0.9616], ["Zr", 0.3092, 0.0805, 0.7122], ["O", 0.4134, 0.4816, 0.8551], ["O", 0.2356, 0.7112, 0.6845], ["O", 0.0332, 0.5201, 0.7294], ["O", 0.177, 0.3362, 0.9602], ["O", 0.3087, 0.2428, 0.6884], ["O", 0.1681, 0.3597, 0.6358], ["O", 0.6713, 0.8168, 0.6365], ["O", 0.9688, 0.5803, 0.8516], ["Zr", 0.6435, 0.9636, 0.9373], ["O", 0.3599, 0.2748, 0.9083], ["Zr", 0.1756, 0.491, 0.9366], ["O", 0.0942, 0.1658, 0.9014], ["Sc", 0.8211, 0.8584, 0.832], ["O", 0.8429, 0.2666, 0.7444], ["O", 0.3159, 0.664, 0.9597], ["Zr", 0.3388, 0.4786, 0.7216], ["O", 0.38, 0.3293, 0.7401], ["O", 0.6975, 0.8465, 0.9642], ["O", 0.7978, 0.1249, 0.6369], ["O", 0.3603, 0.2041, 0.9612], ["O", 0.8499, 0.2335, 0.8075], ["Sc", 0.1766, 0.1658, 0.9396], ["Sc", 0.2587, 0.3355, 0.8811], ["O", 0.4738, 0.1333, 0.7386], ["Zr", 0.5278, 0.3079, 0.7635], ["O", 0.8281, 0.6562, 0.6362], ["Sc", 0.1842, 0.539, 0.657], ["O", 0.9399, 0.6487, 0.6867], ["O", 0.6612, 0.4879, 0.6803], ["O", 0.1683, 0.9152, 0.6868], ["O", 0.8279, 0.3227, 0.6835], ["O", 0.9996, 0.0033, 0.6393], ["O", 0.6754, 0.2833, 0.7854], ["O", 0.616, 0.7878, 0.9142], ["O", 0.9458, 0.7948, 0.851], ["O", 0.0297, 0.0178, 0.9609], ["Sc", 0.3181, 0.8235, 0.9352], ["O", 0.0901, 0.3435, 0.8611], ["Zr", 0.5611, 0.5433, 0.8256], ["Zr", 0.7179, 0.7014, 0.9394], ["O", 0.8055, 0.9851, 0.7713], ["O", 0.128, 0.1992, 0.8034], ["O", 0.5365, 0.9505, 0.7746]]}, "definitions": "The barrier for holes is the channel's valence edge less the insulator's, and that for electrons is the insulator's conduction edge less the channel's. By our own rule, the glass's valence edge passes over one filled level for every 20 anions, which in oxides usually puts it 0.2 to 0.7 eV under the highest, and with nitrogen can put it further. Its conduction edge passes over up to as many empty levels that are spread over fewer than ten atoms.", "run_times": ["r²SCAN and HSE06 on the channel's crystal (4 atoms): 11 s on 16 vCPUs (Intel Xeon).", "melt, quench and vibrations of the glass with PET-MAD, 6 runs (99 atoms): 992 to 1,340 s each on 4 vCPUs (Intel Xeon).", "r²SCAN relaxation of the glass in the DFT code, 6 runs (99 atoms): 78 to 622 s each on 16 vCPUs (AMD EPYC, Intel Xeon).", "levels of the glass in the DFT code, once with HSE06 and twice with dielectric-dependent PBE0, 6 runs (99 atoms): 232 to 508 s each on 16 vCPUs (AMD EPYC, Intel Xeon).", "melt and quench of the insulator on the channel with PET-MAD, 10 runs (287 atoms): 849 to 1,214 s each on 16 vCPUs (AMD EPYC, Intel Xeon).", "r²SCAN relaxation of the stack in the DFT code, 10 runs (377 atoms): 338 to 1,812 s each on 16 vCPUs (AMD EPYC, Intel Xeon)."]}